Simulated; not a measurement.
{"formula": "Ba2MgRh4Sb3", "space_group": "P-4m2", "property": "magnetic moments under pressure", "method": {"name": "r²SCAN, from cells of slightly less and more volume with the shape and atoms relaxed, at 0 K", "program": "dft", "known_error": "In our tests of r²SCAN on three strongly magnetic metals, the net moment's fall with pressure was within 12% of the measured one in two of them, but three times too small in YFe₂, and in 29 crystals whose d ln m/d ln V was 1 or more, another meta-GGA found no magnetic order in half, and typically differed by a factor of two in the rest."}, "notes": ["The values leave out spin–orbit coupling.", "The remaining notes are on the crystal's structure and ground state.", "The magnetic orders were compared without spin–orbit coupling, which is strong on Rh, and can change which is lowest."], "caution": "The crystal's structure or ground state is in some doubt; see the notes after the results.", "structure": {"cell": {"a": 4.556, "c": 10.964}, "sites": [["Ba", "2g", 0, 0.5, 0.2497], ["Mg", "1a", 0, 0, 0], ["Rh", "1c", 0.5, 0.5, 0.5], ["Rh", "1d", 0, 0, 0.5], ["Rh", "2g", 0, 0.5, 0.8714], ["Sb", "1b", 0.5, 0.5, 0], ["Sb", "2g", 0, 0.5, 0.6252]], "relaxed_in": "r²SCAN", "starting_structure": "a calculated one from the Alexandria database"}, "values": {"log_moment_slope_with_log_volume": 3.77, "hydrostatic_bulk_modulus_GPa": 89.5}, "ground_state": {"method": "r²SCAN", "program": "dft", "energy_above_hull_meV_per_atom": 79, "magnetic_order": "ferromagnetic", "kind_of_order_is_decided_in_this_method": false}, "notes_on_the_results": {"notes": ["With 2% less and more volume (steps of 0.02 in ln V), and the shape and atoms relaxed, in the same magnetic order, the pressure changes by +1.87 and −1.71 GPa, which is a bulk modulus of 89.5 GPa. Each 1% of volume changes a by 0.37% and c by 0.27%.", "The integral of the spin density's size, which is 0.08 μB per atom, changes by −8.97% when squeezed and by +6.13% when stretched, so d ln m/d ln V is 3.77. The net moment changes by −0.073 and +0.051 μB per formula unit.", "The remaining notes are on the crystal's structure and ground state.", "The magnetic order is undecided, since the lowest states are too close to rank with confidence. DFT often gives a metal weak moments that the real one lacks, so this one's may not be real."]}, "run_times": {"this_property": ["r²SCAN relaxation in a fixed cell, 7 runs (10 atoms, 384 k-points, spin-polarised): from 25 s (3 steps) to 97 s (4 steps) on 16 vCPUs, summing to 6.1 min."]}}